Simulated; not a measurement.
{"property": "binding energies and charge levels of a defect pair", "host": "crystalline InGaZnO₄, with Ga and Zn ordered in rows", "formula": "InGaZnO4", "space_group": "P2/m", "defect": "Mg on a site of Zn next to a vacancy of Ga", "symbol": "Mg_Zn–v_Ga", "method": "The defects' values and the gaps are calculated by DFT, and not measured. The main ones are the hybrid HSE06's, with PBE0's and r²SCAN's beside them where those were obtained. The program is the DFT code (and for some runs version 0.2.0), a plane-wave PAW code, at 420 eV, with one mean-value k-point in each supercell. In every functional the cell is held at r²SCAN's lattice, and the host's sites and the distances between them are r²SCAN's. At each charge r²SCAN relaxed many starts in the small cell (sites, bonds made or broken, spins and random moves), and the best of those in the main cell. HSE06 then relaxed the best few at the charges that might be stable, with further starts where a carrier might settle on one atom. PBE0, whose gap is wider, relaxed HSE06's lowest states again. Charged cells have Kumagai and Oba's correction (Phys. Rev. B 89, 195205), by our own code, with the static permittivity. Band edges are the perfect crystal's in the same functional, a hybrid's from a coarse mesh plus r²SCAN's change to a fine one, and they aren't shifted to the measured gap. As a check of the size, r²SCAN's lowest structures were relaxed again in the large cell. There is no spin–orbit coupling, dispersion term or vibrational energy. Each run's spin is collinear and fixed. Open shells with no net spin were tried only on dangling bonds in a covalent crystal, or where some moments had turned over by themselves. Holes on separate anions were mostly tried only with parallel spins, so their net spin is undecided.", "known_error": "Against 60 measured levels of pairs, most of them in Si and none a deep one in an oxide, this method's HSE06 missed by 0.09 eV on average and by at most 0.42, so close levels or spins may be in the wrong order, and 14 of the 60 came out metastable or at or beyond a band's edge. Against 18 measured binding energies HSE06 missed by 0.21 eV on average and by at most 0.74, nearly always binding too strongly. Other functionals' values weren't checked against measurements. Levels in wide-gap oxides and nitrides are probably less sure, since they move with the share of exact exchange. The large cell moved about 95% of r²SCAN's levels and bindings by 0.09 eV or less, though it tends to move a layered host's further. Searching 61 defects again, with three times the random moves, found a lower state in HSE06 for 5 of them, by 0.2 to 0.5 eV, and at 7 of 183 stable charges.", "definitions": "The two parts are nearest neighbours of their kinds of site, and an interstitial lies beside its partner or on an atom beside it. A binding energy is the separate parts' energy less the pair's, so it's positive where they attract. At a fixed charge the parts share it in the cheapest way that their counted states allow, which may leave a hole (h⁺) or an electron (e⁻) to the crystal. At a given Fermi level each has its own stable charge, and electrons come and go at that level. A neutral defect is the lowest of its neutral state and its charged ones with their carriers given to the crystal, at the band's edge or self-trapped. Each charge has the lowest sites, shape and spin that were found for it, so a level may join states on unlike sites. Levels are thermodynamic. Stable charges, structures and unlabelled values are HSE06's. A level at or just beyond an edge is of a localised state, and may lie inside the real gap, above all where HSE06's is too narrow. Another functional's values are for the same charges, from its own valence band, and may lie outside its own gap. They're left out where no such state was obtained in it, or its lowest isn't counted. A state isn't counted if a carrier has over 30% of its weight spread on the far half of the atoms, so shallow, hydrogen-like levels are missing, and such a donor or acceptor shows as charged across the gap. Nor is one in which the host breaks down at an extreme charge, by joining its anions with more holes than the parts bring or by further atoms leaving their sites, though most that have a milder charge's shape do count, as do most pairs with v_O at +2. Such states weren't searched in full. A state's energy is its cell's less the perfect cell's, with its electrons exchanged at the valence band's top and no reservoir for its atoms. Its nearest atoms are in Å from its middle. An atom's moment is the spin in its share of the cell, which can be a neighbour's dangling bond's. A small v is a vacancy.", "notes_with_values_in_HSE06_unless_they_name_another_method": ["Some of these results are doubtful; see the notes after them."], "band_gap_eV": {"HSE06": 2.98, "PBE0": 3.68, "r2SCAN": 1.78}, "binding_energies": {"at_fixed_charge": [{"reaction": "Mg_Zn(0) + v_Ga(0) → Mg_Zn–v_Ga(0)", "binding_eV": {"HSE06": 0.07, "PBE0": 0.07, "r2SCAN": 0.07, "r2SCAN_in_the_large_cell": 0.07}}, {"reaction": "Mg_Zn(0) + v_Ga(-3) → Mg_Zn–v_Ga(-3)", "binding_eV": {"HSE06": 0.01, "PBE0": 0.02, "r2SCAN": 0.01, "r2SCAN_in_the_large_cell": 0.04}}], "by_fermi_level_in_HSE06": [{"fermi_level": "the valence band's top", "reaction": "Mg_Zn(0) + v_Ga(0) → Mg_Zn–v_Ga(0)", "binding_eV": {"HSE06": 0.07}}, {"fermi_level": "mid-gap", "reaction": "Mg_Zn(0) + v_Ga(0) → Mg_Zn–v_Ga(0)", "binding_eV": {"HSE06": 0.07}}, {"fermi_level": "the conduction band's bottom", "reaction": "Mg_Zn(0) + v_Ga(-3) → Mg_Zn–v_Ga(-3)", "binding_eV": {"HSE06": 0.01}}], "between_neutral_defects_in_HSE06": {"binding_eV": {"HSE06": 0.07}, "with_their_carriers_in_the_crystal": []}}, "stable_charges_in_HSE06": [0, -3], "charge_transition_levels": [{"transition": "(0/-3)", "above_valence_band_eV": {"HSE06": 1.66, "PBE0": 2.05, "r2SCAN": 0.68, "r2SCAN_in_the_large_cell": 0.67}, "below_conduction_band_in_HSE06_eV": 1.32}], "levels_of_metastable_charges_between": [{"transition": "(0/-1)", "above_valence_band_eV": {"HSE06": 1.88, "r2SCAN": 0.49}, "below_conduction_band_in_HSE06_eV": 1.11}, {"transition": "(-1/-2)", "above_valence_band_eV": {"HSE06": 1.47, "r2SCAN": 0.57}, "below_conduction_band_in_HSE06_eV": 1.51}, {"transition": "(-2/-3)", "above_valence_band_eV": {"HSE06": 1.64, "PBE0": 2.03, "r2SCAN": 0.97, "r2SCAN_in_the_large_cell": 0.93}, "below_conduction_band_in_HSE06_eV": 1.34}], "parts_alone": {"Mg_Zn": {"stable_charges_in_HSE06": [0], "charge_transition_levels": []}, "v_Ga": {"stable_charges_in_HSE06": [0, -3], "charge_transition_levels": [{"transition": "(0/-3)", "above_valence_band_eV": {"HSE06": 1.64, "PBE0": 2.03, "r2SCAN": 0.66, "r2SCAN_in_the_large_cell": 0.66}, "below_conduction_band_in_HSE06_eV": 1.34}], "levels_of_metastable_charges_between": [{"transition": "(0/-1)", "above_valence_band_eV": {"HSE06": 1.85, "PBE0": 2.24, "r2SCAN": 0.33, "r2SCAN_in_the_large_cell": 0.33}, "below_conduction_band_in_HSE06_eV": 1.13}, {"transition": "(-1/-2)", "above_valence_band_eV": {"HSE06": 1.47, "PBE0": 1.85, "r2SCAN": 0.66, "r2SCAN_in_the_large_cell": 0.66}, "below_conduction_band_in_HSE06_eV": 1.51}, {"transition": "(-2/-3)", "above_valence_band_eV": {"HSE06": 1.61, "PBE0": 2.0, "r2SCAN": 0.99, "r2SCAN_in_the_large_cell": 0.98}, "below_conduction_band_in_HSE06_eV": 1.37}]}}, "states": [{"method": "HSE06", "charge": 0, "stable_for_fermi_levels_eV": [0.0, 1.66], "net_spin_μB": 1, "structure": "One Mg lies on a 5-fold site of Zn, with 5 O at 1.95 to 2.10 Å. One O lies between the sites, with 1 O at 1.31 Å and 1 In at 2.34 Å. A 4-fold site of O is empty, 4.72 Å from the Mg and 1.10 Å from the O. A 5-fold site of Ga is empty, 3.06 Å from the Mg and 1.44 Å from the O. The two empty sites are 1.94 Å apart. Those two atoms are 4.30 Å apart. Its largest moments, in μB, are 0.52 on O and 0.41 on O.", "energy_eV": {"HSE06": 5184.793}, "of_which_Kumagai_Oba_correction_eV": 0, "nearest_atoms": ["Mg -1.43 0.59 -2.56", "O 0.92 0.10 1.01", "O 1.68 0.47 0.01", "O 0.31 -0.28 -2.66", "O -1.36 2.58 -2.53", "O -1.62 0.77 -0.57", "O -3.19 -0.45 -2.55", "O -1.50 0.57 -4.66", "O 0.28 -2.47 -0.51", "In 2.06 0.68 2.97", "In -1.52 0.68 3.00", "In 0.26 -2.41 3.00", "O 0.26 1.47 3.79", "O 1.83 -1.26 3.81", "O 1.99 2.55 1.88", "O -1.32 -1.26 3.92", "Zn 1.86 2.61 -0.11", "O 3.64 -0.33 1.92", "Zn 3.59 -0.42 -0.06", "Zn 0.23 -2.22 -2.53"], "next_state_found": {"method": "HSE06", "higher_by_eV": {"HSE06": 0.08}, "net_spin_μB": 1, "structure": "One O lies between the sites, with 1 O at 1.31 Å and 1 In at 2.35 Å. One Mg lies on a 5-fold site of Zn, with 5 O at 1.89 to 2.24 Å. A 4-fold site of O is empty, 1.09 Å from the O and 3.85 Å from the Mg. A 5-fold site of Ga is empty, 1.43 Å from the O and 3.32 Å from the Mg. The two empty sites are 1.94 Å apart. Those two atoms are 4.18 Å apart. Its largest moments, in μB, are 0.52 on O and 0.41 on O."}}, {"method": "HSE06", "charge": -1, "stable_for_fermi_levels_eV": null, "net_spin_μB": 0, "structure": "One Mg lies on a 5-fold site of Zn, with 5 O at 1.95 to 2.10 Å. A 5-fold site of Ga is empty, 3.05 Å from the Mg. Of the host's other atoms, these have drawn together: O–O from 2.91 to 1.47 Å.", "energy_eV": {"HSE06": 5186.669}, "of_which_Kumagai_Oba_correction_eV": 0.334}, {"method": "HSE06", "charge": -2, "stable_for_fermi_levels_eV": null, "net_spin_μB": 1, "structure": "One Mg lies on a 5-fold site of Zn, with 5 O at 1.96 to 2.08 Å. A 5-fold site of Ga is empty, 3.08 Å from the Mg. Its largest moments, in μB, are 0.88 on O.", "energy_eV": {"HSE06": 5188.142}, "of_which_Kumagai_Oba_correction_eV": 0.878}, {"method": "HSE06", "charge": -3, "stable_for_fermi_levels_eV": [1.66, 2.98], "net_spin_μB": 0, "structure": "One Mg lies on a 5-fold site of Zn, with 5 O at 1.97 to 2.07 Å. A 5-fold site of Ga is empty, 3.07 Å from the Mg. Of the host's other atoms, these have drawn together: In–O from 3.38 to 2.43 Å.", "energy_eV": {"HSE06": 5189.785}, "of_which_Kumagai_Oba_correction_eV": 1.742, "nearest_atoms": ["Mg 0.00 -0.97 -1.19", "O 0.08 0.98 -1.49", "O 0.05 -1.23 0.78", "O 1.75 -1.91 -1.16", "O -1.80 -1.96 -1.17", "O -0.07 -1.08 -3.27", "O -0.02 0.95 3.33", "O 1.82 2.01 0.71", "O -1.86 2.09 0.82", "Zn -1.62 1.90 -1.15", "Ga 1.65 1.91 -1.16"]}], "search": {"charges_tried": [-5, -4, -3, -2, -1, 0, 1], "r2SCAN_relaxations_in_the_small_cell": 369, "r2SCAN_relaxations_in_the_main_cell": 39, "HSE06_relaxations": 40}, "host_crystal": {"lattice": "relaxed in r²SCAN", "primitive_cell_Å": ["6.6339 0.0247 0.0277", "-1.6478 2.8541 0.0000", "1.6985 0.9806 8.6079"], "atoms_Å": ["Ga 1.6543 2.8578 0.0470", "In 1.6927 2.8800 5.5759", "Ga 0.0327 1.9216 2.4968", "O 1.6350 2.8467 2.2002", "O 0.0520 1.9327 0.3436", "O 6.6606 1.9428 4.4664", "O 5.0066 0.9878 6.7130", "Zn 1.6929 0.9774 8.5639", "In 5.0097 2.8923 5.5897", "Zn 3.3403 1.9285 2.5878", "O 5.0529 2.9173 2.3209", "O 3.2680 1.8868 0.2505", "O 3.3670 1.9440 4.5695", "O 1.6662 0.9620 6.5822"], "static_permittivity_in_r2SCAN_xx_yy_zz": [9.2, 9.1, 17.2], "supercells": {"small": {"atoms": 84, "nearest_image_Å": 9.9}, "main": {"atoms": 168, "nearest_image_Å": 13.2, "matrix": [[-2, -3, 1], [0, 3, -1], [-1, -3, -1]], "k_point": [0.147, 0.187, -0.292]}, "large": {"atoms": 336, "nearest_image_Å": 17.3}}}, "notes_on_the_results": {"notes_with_values_in_HSE06_unless_they_name_another_method": ["Mg_Zn–v_Ga(0) has more of the host's atoms off their sites than at -3, so its further carriers may be held by the rearranged host as much as by the defect.", "Mg_Zn–v_Ga(+1) has a state in which atoms of the host have joined or left their sites to take the further holes, which isn't counted. It would lie under the less positive charges for a Fermi level below 1.32 eV.", "v_Ga(0) has more of the host's atoms off their sites than at -3, so its further carriers may be held by the rearranged host as much as by the defect.", "In r²SCAN, at some Fermi levels, the atoms of v_Ga are lower as another defect of charge +1, which isn't counted. There: One O lies 0.59 Å from a 5-fold site of Ga, with 1 O at 1.28 Å. A 4-fold site of O is empty, 1.86 Å from the O. Its largest moments, in μB, are 0.96 on O, 0.43 on O, 0.23 on O and 0.23 on O.", "v_Ga(+1) has a state in which atoms of the host have joined or left their sites to take the further holes, which isn't counted. It would lie under the less positive charges for a Fermi level below 1.30 eV."]}, "run_times": ["search of many r²SCAN relaxations, four at a time, in the small cell, 11 runs (83 to 84 atoms): 588 to 3,836 s each on 16 vCPUs (AMD EPYC, Intel Xeon).", "r²SCAN relaxation, in the main cell, 40 runs: 72 to 506 s each on 8 vCPUs (AMD EPYC, Intel Xeon).", "HSE06 band edges, in the primitive cell (14 atoms): 20 s on 32 vCPUs (AMD EPYC).", "r²SCAN band edges, in the primitive cell, 2 runs (14 atoms): 8 to 75 s each on 32 vCPUs (AMD EPYC).", "HSE06 relaxation, in the main cell, 41 runs: 7 to 39 s each on one H100.", "r²SCAN relaxation, in the large cell: 64 s on 32 vCPUs (AMD EPYC).", "r²SCAN relaxation, in the large cell, 3 runs: 7 to 18 s each on one H100.", "PBE0 relaxation, in the main cell, 4 runs: 7 to 15 s each on one H100.", "PBE0 band edges, in the primitive cell (14 atoms): 19 s on 32 vCPUs (AMD EPYC)."]}